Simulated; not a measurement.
{"formula": "Sr2InTaO6", "space_group": "P2_1/c", "property": "point defect", "of": {"defect": "Mg on In's site"}, "method": {"name": "HSE06 supercell at one k-point, with the atoms held where r²SCAN left them after a search in PBEsol, and corrected for its size", "program": "VASP 6.6.1, with our DFT code for the band gap and the permittivities, and pydefect 0.10.1 for the correction", "known_error": "Only two deep acceptors' levels were checked, which were 0.06 and 0.13 eV deeper than measured; it binds localised holes less deeply than our study in r²SCAN, by up to 2 eV in the widest gaps."}, "notes": ["Charges from +3 to −1 were calculated, in a supercell of 80 atoms whose images lie 11.5 Å apart. There, at one mean-value k-point, away from Γ, VASP relaxed 15 defect structures with PBEsol, and then, with r²SCAN, the best at each charge that the defect held. A relaxation stops, often at its first step in the second functional, once it is predicted to gain under 4 meV more in the first or 8 meV in the second, and that gain is counted. One that runs out of steps may have up to 50 meV left. The size correction (after Kumagai and Oba) uses a static permittivity of 20 to 23 by axis.", "This Mg has no valence electron left to give once the defect's charge is −1, so at +1 the further holes are on the host's atoms. Only the nearest neighbours are listed, so longer bonds may be left out.", "In such a compound of Ta, HSE06's gap may be too wide as well as too narrow, and the levels' depths err with it.", "The remaining notes are on the crystal's structure and ground state.", "In a wide-gap oxide of Ti, V, Nb, Ta, Mo or W, the gap in r²SCAN is typically 0 to 15% below the measured edge of absorption, by our tests."], "caution": "Some of these results are doubtful; see the notes after them.", "values": {"host_band_gap_eV": 5.84, "stable_charges": null, "transition_levels": [{"charges": "+2/+1", "above_valence_band_eV": null, "below_conduction_band_eV": null}, {"charges": "+1/-1", "above_valence_band_eV": null, "below_conduction_band_eV": null}]}, "structure": {"cell": {"a": 5.735, "b": 5.766, "c": 9.933, "beta": 125.19}, "sites": [["Sr", "4e", 0.2555, 0.0292, 0.7496], ["In", "2a", 0, 0, 0], ["Ta", "2d", 0.5, 0, 0.5], ["O", "4e", 0.1913, 0.0158, 0.2606], ["O", "4e", 0.2623, 0.7064, 0.0352], ["O", "4e", 0.3327, 0.2264, 0.0375]], "relaxed_in": "r²SCAN", "starting_structure": "a measured one from the Crystallography Open Database"}, "ground_state": {"method": "r²SCAN", "program": "our DFT code", "energy_above_hull_meV_per_atom": 0, "magnetic_order": "none"}, "notes_on_the_results": {"notes": ["VASP then ran HSE06 on four of the defect's structures and on the perfect cell, with the atoms held. Those are the states that were stable in r²SCAN or might become so, and the hybrid hasn't tested any other charge. The valence-band top is the perfect cell's highest level, moved by r²SCAN's step from its k-point to the true top, and the gap of 5.8 eV is HSE06's by our DFT code. These values leave out spin–orbit coupling, which narrows the ground state's gap by 0.03 eV.", "The study in r²SCAN has these doubts. The closed shell at a charge of +1 came out unstable beside a stable open one, from whose structure it wasn't started. So a lower form or spin of it may have been missed, and its energy and levels aren't settled. By this method a hole also traps itself in the perfect crystal, by 0.59 eV, so no more than the rest of its depth binds it to the defect. The hybrid ran only on its structures, so a level beside a charge of +1 isn't settled here either.", "As the Fermi level rises through the gap, the defect's charge seems to go from +2 to +1, then −1. (+2/+1) isn't settled, and came out 0.66 eV above the valence-band top and 5.19 eV below the conduction-band bottom. (+1/−1) isn't settled, and came out 0.90 eV above the valence-band top and 4.95 eV below the conduction-band bottom. It takes more than one electron at once (negative U), and there the charge 0 lies 0.28 eV higher.", "Counting from the valence-band top, the study from r²SCAN's energies, in the same gap, has (+2/0) at 0.76 eV; (0/−1) at 0.96 eV. That study's energy at a charge of 0 isn't plain r²SCAN's, whose self-interaction tends to spread a carrier. The trapped hole's energy is taken from its orbital, as calculated in the same structure without that carrier. Not all of that study's levels are settled.", "At a charge of −1, it has 6 O at 2.12 Å, where In had 6 O at 2.16 Å. At a charge of +1, it has 6 O at 1.96 to 2.19 Å, where In had 6 O at 2.16 Å, and one O atom has moved 1.2 Å off its site, and two O have formed a bond of 1.51 Å. At a charge of +2, with one unpaired electron and 70% of the atoms' spin on two O, it has 6 O at 1.92 to 2.25 Å, where In had 6 O at 2.16 Å, and lies 0.3 Å off the site, and one O atom has moved 1.3 Å off its site, and two O have formed a bond of 1.42 Å.", "At a charge of +2, HSE06 leaves a force of 2.4 eV/Å, net of any in the perfect cell, on an atom, so that state might gain up to some tenths of an eV by relaxing. With self-interaction taken out, the study in r²SCAN traps a hole 0.96 eV from the valence-band top, at a charge of 0. Methods can differ by half an eV or more on such a carrier, even on one structure."]}, "run_times": {"this_property": ["Our DFT code, r²SCAN single point (20 atoms, 36 k-points): 16 s on 4 vCPUs (Intel Xeon).", "Our DFT code, HSE06 single point with band energies (20 atoms, 24 k-points, bands at 6 k-points): 62 s on 16 vCPUs (AMD EPYC).", "Our DFT code, r²SCAN single point with band energies (20 atoms, 64 k-points, bands at 4 k-points): 21 s on 4 vCPUs (Intel Xeon).", "Our DFT code, r²SCAN DFPT Γ-point phonons, permittivity and Born charges with their ground state (20 atoms, 36 k-points, further k-points of its own for the field's response): 56 s on 16 vCPUs (AMD EPYC).", "pydefect, finite-size charge corrections, 25 runs: 2 to 3 s each on 4 vCPUs, summing to 54 s.", "Its runs, timed or not, include those on the perfect crystal, and the semilocal search for the defect's structures."]}}